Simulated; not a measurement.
{"formula": "SmGa6", "space_group": "P4/nbm", "property": "relaxed structure and formation energy", "method": {"name": "r²SCAN", "program": "our DFT code", "known_error": "On compounds of trivalent lanthanides with 4f in the core in our tests, it missed measured volumes by 1.5% and five formation enthalpies by 0.1 eV per atom on average. Its competing phases and elements may have used one too. Put on one zero, their energies agreed within 0.13 meV per atom in nine of ten, but about one magnetic run in fifty ended in another state."}, "notes": ["The hull is built from a list of measured and predicted phases of these elements, in the same method. Most of those were relaxed by a learned potential and then loosely by DFT, which in a few left the potential's cell as it was.", "The states at the Fermi level are averaged over about 0.1 eV.", "A label such as Ga1 counts that element's sites, in the structure's order.", "Our list of phases has no other structure of this formula, so none was compared.", "Sm is calculated as trivalent, with its 4f electrons held in the core, so their moment and levels are left out. Its PAW file is pslibrary's, regenerated with an added f projector that was set by agreement with VASP.", "Holding 4f in the core leaves false steps in formation energy from one lanthanide to the next. The energy above the hull mostly cancels these steps. A frozen 4f shell overstates the lanthanides' contraction. In our r²SCAN tests against measured cells, insulators' volumes were typically 2% too large with Pr or Nd and 1 to 2% too small with Dy to Tm, against 0.5% too large with Y, La or Lu."], "structure": {"origin_choice": 2, "cell": {"a": 5.973, "c": 7.562}, "sites": [["Sm", "2c", 0.75, 0.25, 0], ["Ga", "4g", 0.25, 0.25, 0.161], ["Ga", "8m", 0.0528, 0.9472, 0.3473]], "relaxed_in": "r²SCAN", "before_relaxation": {"source": "a calculated one from the Materials Project", "space_group": "P4/nbm", "origin_choice": 2, "cell": {"a": 5.96, "c": 7.58}, "sites": [["Sm", "2c", 0.75, 0.25, 0], ["Ga", "4g", 0.25, 0.25, 0.16], ["Ga", "8m", 0.0513, 0.9487, 0.3465]]}}, "values": {"formation_energy_eV_per_atom": -0.379, "energy_above_hull_meV_per_atom": 0, "band_gap_eV": 0.0, "states_at_fermi_level_per_eV_per_atom": 0.12, "unenhanced_sommerfeld_coefficient_mJ_per_K2_per_mol_of_atoms": 0.28, "density_g_per_cm3": 7.0, "volume_Å3_per_atom": 19.27, "magnetic_order_without_4f_moments": "none", "dimensions_of_bonding": 3, "is_polar": false, "nearest_neighbours_Å": {"Ga–Ga": 2.43, "Sm–Ga": 3.11}, "neighbours": {"Sm": "16 Ga (4 at 3.11, 8 at 3.22 and 4 at 3.67 Å)", "Ga1": "5 Ga (1 at 2.43 and 4 at 2.58 Å) and 4 Sm at 3.22 Å", "Ga2": "10 Ga (3 at 2.48 to 2.58 and 7 at 3.05 to 3.33 Å) and 2 Sm at 3.11 and 3.67 Å"}, "lowest_mixture_of_other_formulas": [{"formula": "Sm2Ga5", "space_group": "C2/m", "share_of_atoms": 0.5, "formation_energy_eV_per_atom": -0.718, "structure_is_by_analogy": true}, {"formula": "Ga", "share_of_atoms": 0.5}], "energy_above_that_mixture_meV_per_atom": -20}, "notes_on_the_results": {"notes": ["DFT reaches this structure both by itself and after a learned potential has taken the relaxation's first steps. No distortion of lower symmetry was looked for, except any that an order of spins or orbitals brings, so the crystal may be unstable against one.", "The formation energy is relative to rhombohedral Sm and α-Ga.", "No moments survive from a start with parallel spins.", "Its electrons could fill whole bands, but these overlap the next by at least 1.22 eV."]}, "run_times": {"relaxation_and_ground_state": ["The learned potential PET-OMat, first guess at the structure, which DFT may not use (14 atoms): 14 s on 4 vCPUs (AMD EPYC).", "Our DFT code, r²SCAN single point, 5 runs (14 atoms): from 12 s (108 k-points, light settings) to 22 s (360 k-points) on 4 vCPUs (AMD EPYC), summing to 87 s.", "Our DFT code, r²SCAN relaxation (14 atoms, 150 k-points, 7 steps): 12 s on 16 vCPUs (AMD EPYC).", "Our DFT code, r²SCAN relaxation (14 atoms, 64 k-points, 4 steps): 22 s on 4 vCPUs (AMD EPYC).", "Our DFT code, r²SCAN single point with band energies (14 atoms, 192 k-points, bands at 90 k-points): 19 s on 16 vCPUs (AMD EPYC).", "Together these used 16 vCPU-minutes."]}}